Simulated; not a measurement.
{"step": "MoOF4* + Zn* → MoOF3* + ZnF*", "face": "Mo(110)", "about": "Part of a network of reactions for the thermal atomic layer deposition of Mo on itself. The slab was cut from the crystal at rev-vdW-DF2's lattice (a = 3.149 Å), and is 6.7 Å thick, with its lowest 50% of atoms held. In rev-vdW-DF2's tests of this slab with Cl, CO and an adatom, a finer k-mesh than the energies' moved an energy of adsorption by up to 0.03 eV (1.5%), a wider cell (where the site was the same) by 0.02 eV (0.8%), and more held layers by 0.02 eV (0.9%), where the percentages are of those energies' mean size. ", "method": "Plane-wave PAW DFT in our DFT code. rev-vdW-DF2 made the structures and vibrations, from starts that learned potentials proposed, and r²SCAN+rVV10, optB88-vdW and RPBE are single points on those structures. optB88-vdW is close kin to rev-vdW-DF2, so their agreement shows little, and RPBE has no dispersion, so it binds large fragments too weakly. A star marks what is adsorbed. Each fragment is alone in its cell on a clean face, where a film that grows is crowded and rough. Energies are electronic, with no zero-point energy unless they say so. The slab is Mo64, with its lowest 32 atoms held, in a cell of 1.12 nm² by 22.5 Å, with a dipole correction. Its k-mesh is 2×2 shifted for structures and 3×3 for energies, which are extrapolated from a Gaussian smearing of 0.2 eV. Each energy had a search for lower electronic states. rev-vdW-DF2's also tested for a magnet, and the other methods have spin only where it found one. Wavenumbers are with the slab held still, so by the reduced mass the stretch of a bond to one of its atoms is too low, by up to about half where that atom is much the lighter. Reactants and products are each at their lowest found, and apart, from runs that aren't among those timed here. For a metal complex that any cycle doses, a whole silane, H2, O2, O3 and N2O, that is only among the forms in which it lands from the gas. Atoms count as bonded within 1.22 times the sum of their covalent radii plus 0.1 Å, and hollows of different stacking aren't told apart.", "search": "The learned potential PET-MAD began 36 scans and 80 guesses with the bonds half made, and refined the lowest. Another learned potential climbed from 32 copies of the lowest tops. DFT tried 2 of the lowest paths, and a lower one may exist. Moves between sites and conformers are taken to be faster than the step. One calculator jumped between all these structures, which is the likely cause of any warning on its trajectory's energy.", "known_errors": ["Against 15 barriers of small molecules on Ru, Rh, Ir and NiAl, derived from measurements (three are those of functionals that match molecular beams, one of them RPBE), the mean absolute error was 0.41 eV (46% of the mean size) in rev-vdW-DF2, 0.50 (55%) in r²SCAN+rVV10, 0.35 (39%) in optB88-vdW and 0.16 (18%) in RPBE. On average rev-vdW-DF2 put the 7 from the gas 0.56 eV (77%) too low, the 5 splittings on the surface 0.29 eV (31%) too low and the 3 recombinations 0.28 eV (22%) too high. In rev-vdW-DF2, 29 differences between them of over 0.2 eV (0.87 on average) were 58% off, and 86% had the right sign. So rev-vdW-DF2 missed our pass mark (0.2 eV and 25%, with differences under 50% off and 85% right in sign). RPBE met it. Trends between faces are barely tested. No measured case had a halogen, a precursor or a large ligand, or was on Mo or a silicide.", "In all 26 whole reactions that were checked against tabulated enthalpies (of metal halides, carbonyls and RuO₄), all four methods put the way from the gaseous precursor to the film too far uphill, by a mean 1.6 to 1.9 eV a molecule (47% to 57% of the mean size). Their spread doesn't show this error, and how it's shared among the steps is unknown.", "A random 162 steps were searched again on PET-MAD alone, about three times as hard and from another seed. In rev-vdW-DF2 its top was over 0.1 eV lower (about 14% of a typical barrier) in 24, and that much higher in 11. Only 10 of the lower ones were converged saddles that lead to the products, and those were at most 0.5 eV lower.", "As a test of the program alone, VASP made r²SCAN+rVV10 single points on the same structures for 1099 steps of smaller fragments without spin. Its barriers differed from our DFT code's by a mean 0.004 eV (0.6% of their mean size), and by at most 0.03."], "outcome": "On the lowest proposed path DFT couldn't converge this step's saddle, so the barrier is only an estimate, which may be too high or too low. The top is no stationary point: DFT relaxed it with its reacting coordinates held where PET-MAD's path was highest, and with springs on any other bond within the adsorbate that was about to part. ", "reaction_energy_eV": {"rev-vdW-DF2": -0.27, "r²SCAN+rVV10": -0.19, "optB88-vdW": -0.29, "RPBE": -0.55, "range": "0.36 eV, 111% of their mean size (0.10 eV without RPBE)", "signs": "agree"}, "in_rev-vdW-DF2": {"apart": {"MoOF4*": "Mo to 4 Mo; F to 1 Mo (×3); O to 3 Mo", "Zn*": "Zn to 4 Mo", "MoOF3*": "Mo to 4 Mo; F to 1 Mo (×2); O to 1 Mo", "ZnF*": "Zn to 3 Mo; F to 1 Mo"}, "at_the_top": {"bonds_to_the_slab_Å": {"Mo1–Mo(s)": [2.4, 2.55, 2.75, 3.36], "F3–Mo(s)": [2.23, 2.23], "F4–Mo(s)": [2.13], "F5–Mo(s)": [2.18], "O6–Mo(s)": [2.03, 2.1, 2.26], "Zn7–Mo(s)": [2.72, 2.73, 2.75]}, "own_bonds_Å": {"Mo1–F2": 2.08, "Mo1–F3": 2.43, "Mo1–F5": 2.1, "Mo1–O6": 2.42, "Mo1–Zn7": 3.13, "F2–Zn7": 2.03, "F4–Zn7": 1.97}, "bader_charge_e": -2.4, "bader_charges_e": {"Mo1": 1.0, "F2": -0.7, "F3": -0.73, "F4": -0.72, "F5": -0.7, "O6": -1.1, "Zn7": 0.55}, "work_function_eV": {"clean": 4.84, "with_it": 5.04}, "d_band_centre_of_the_bonded_atoms_when_clean_eV": -0.21, "largest_move_of_a_slab_atom_Å": 0.2, "wavenumbers_cm-1": "66i 29 54 63 89 95 120 145 149 182 199 218 249 262 270 330 382 385 395 406 452", "structure_Å": "Mo1 0.00 0.00 1.88; F2 -0.39 1.40 3.37; F3 0.17 -2.42 1.78; F4 0.96 4.09 2.21; F5 2.01 -0.55 2.15; O6 -2.34 0.35 1.37; Zn7 -0.70 3.03 2.20; Mo(s) -0.23 -1.31 -0.11; Mo(s) -1.10 1.40 0.05; Mo(s) 2.64 -1.19 0.17; Mo(s) 1.54 1.38 0.06; Mo(s) 0.77 -3.80 0.14; Mo(s) 0.78 4.00 0.09; Mo(s) -2.91 -1.14 0.12; Mo(s) -3.84 1.44 0.08; Mo(s) -2.03 4.02 0.04"}}, "notes": ["Past the top further bonds part, to give MoF2* + ZnF* + F* + O*, so the path doesn't end at the equation's products, and any backward rate follows only from detailed balance."], "run_times": ["a search for a fragment's poses with the learned potential PET-MAD (70 atoms): 1,180 s on 16 vCPUs (AMD EPYC).", "a search for a step's saddles with the learned potential PET-MAD (71 atoms): 2,116 s on 16 vCPUs (Intel Xeon).", "rev-vdW-DF2 search for a saddle and its ends in our DFT code, with the learned potential PET-MAD choosing the steps (71 atoms): 6,962 s on 16 vCPUs (Intel Xeon).", "rev-vdW-DF2 relaxation of a slab in our DFT code (64 atoms): 29 s on 16 vCPUs (AMD EPYC).", "rev-vdW-DF2 single point on a slab in our DFT code, with a search for lower electronic states, 3 runs (64 to 71 atoms): 19 to 258 s each on 16 vCPUs (AMD EPYC).", "r²SCAN+rVV10 single point on a slab in our DFT code, with a search for lower electronic states, 2 runs (64 to 71 atoms): 123 to 278 s each on 16 vCPUs (AMD EPYC, Intel Xeon).", "optB88-vdW single point on a slab in our DFT code, with a search for lower electronic states, 2 runs (64 to 71 atoms): 37 to 49 s each on 16 vCPUs (AMD EPYC).", "RPBE single point on a slab in our DFT code, with a search for lower electronic states, 2 runs (64 to 71 atoms): 32 to 37 s each on 16 vCPUs (AMD EPYC).", "searches for saddles and their ends with a learned potential, and not DFT (71 atoms): 31 s on one shared H100.", "rev-vdW-DF2 force constants of an adsorbate by finite differences in our DFT code, 2 runs (71 atoms): 202 to 1,884 s each on 16 vCPUs (AMD EPYC, Intel Xeon)."]}